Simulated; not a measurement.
{"formula": "Ni3CoF8", "space_group": "C222", "property": "magnetic ordering temperature, exchange couplings and magnons", "method": {"name": "r²SCAN+U (U = 2.4 eV on Ni and 2.3 eV on Co) fit to collinear orders' energies, with a classical Monte Carlo", "program": "The DFT code and UppASD 6.0.2", "known_error": "On oxides and fluorides with a U it was mostly too low, and came within a quarter of the measured ordering temperature for 7 of 9 in our first test but only 1 of 11 in a second, where it gave 0.1 to 2 times the measured one, and it was far too high for a ferromagnetic iodide."}, "notes": ["These values belong to the calculated collinear order, which may well not be the real one, and another order would have others.", "The couplings are from the energies of collinear orders, with the relaxed crystal held. 39 runs were made, in cells of up to 24 atoms. The k-meshes have 96 to 192 points.", "The Curie–Weiss temperature is much rougher than an ordering temperature, and can have the wrong sign where couplings compete.", "A coupling's neighbours are the number of such pairs that an atom of its first site has, on average.", "With a U the couplings and magnons may still be too strong. Classical spins order too low, which can hide that in the temperature.", "An element's sites are numbered as they come in the structure.", "The remaining notes are on the crystal's structure and ground state.", "In our tests on five chlorides and bromides, the gap in r²SCAN with a U was up to 1.5 eV too narrow. We have tested no fluoride, whose gap may be several eV too narrow.", "r²SCAN+U can choose the wrong magnetic order, or give one to a crystal that really has none."], "caution": "The crystal's structure or ground state is in some doubt; see the notes after the results.", "structure": {"cell": {"a": 5.431, "b": 9.196, "c": 5.979}, "sites": [["Ni", "2a", 0, 0, 0], ["Ni", "4k", 0.25, 0.25, 0.7518], ["Co", "2d", 0, 0, 0.5], ["F", "4g", 0, 0.219, 0], ["F", "4h", 0, 0.2217, 0.5], ["F", "8l", 0.2442, 0.0311, 0.7538]], "relaxed_in": "r²SCAN+U (U = 2.4 eV on Ni and 2.3 eV on Co)", "starting_structure": "a calculated one from the Alexandria database"}, "values": {"curie_temperature_K": null, "mean_field_temperature_K": null, "curie_weiss_temperature_K": -35, "model_keeps_the_order": true, "magnon_bandwidth_meV": 35, "mean_spins_with_what_they_induce_μB": {"Ni1": 2.0, "Ni2": 2.0, "Co": 3.0}, "chief_couplings": [{"pair": "Ni1–Co", "distance_Å": 2.99, "neighbours": 1, "spins": "parallel", "J_meV": 1.6}, {"pair": "Ni1–Co", "distance_Å": 2.99, "neighbours": 1, "spins": "parallel", "J_meV": 1.2}, {"pair": "Ni1–Ni2", "distance_Å": 3.05, "neighbours": 2, "spins": "opposed", "J_meV": 0.31}, {"pair": "Ni1–Ni2", "distance_Å": 3.05, "neighbours": 2, "spins": "parallel", "J_meV": 0.27}, {"pair": "Ni2–Co", "distance_Å": 3.07, "neighbours": 1, "spins": "parallel", "J_meV": 0.7}, {"pair": "Ni2–Co", "distance_Å": 3.07, "neighbours": 1, "spins": "opposed", "J_meV": 0.44}, {"pair": "Ni2–Ni2", "distance_Å": 4.02, "neighbours": 2, "spins": "opposed", "J_meV": -8.2}, {"pair": "Ni2–Ni2", "distance_Å": 4.05, "neighbours": 2, "spins": "opposed", "J_meV": -8.1}]}, "ground_state": {"method": "r²SCAN+U", "program": "dft", "energy_above_hull_meV_per_atom": 100, "magnetic_order": "ferrimagnetic", "kind_of_order_is_decided_in_this_method": false}, "notes_on_the_results": {"notes": ["They are fitted to E = −Σ J e·e over pairs of unit vectors, so a positive J favours parallel spins. There are 16 couplings, out to 5.2 Å, which take in those of longer bonds. Of the couplings, 8 are too small to tell from none, and taken as none. The fit misses the energies by 0.08 meV per spin, where those energies span 18 meV per spin. Its orbitals' filling has less symmetry than its atoms, so pairs that only the atoms' symmetry relates have couplings of their own, and the spins' order is given its best orientation to the orbitals. The model keeps that filling at every temperature.", "All of one atom's couplings add up to: Ni1 +2.73, Ni2 +32.7, Co +3.30 meV. In such a sum each counts as positive where it favours this order. In the model, parallel spins lie 16 meV per spin above this order, with the structure held.", "In the model this order is stable against every small turn, so no spiral, canting or other order lies lower.", "In a classical Monte Carlo (UppASD) it orders at 50 K, against 126 K in mean field. Near its ordering temperature its more weakly coupled spins have lost most of their order, which loosens the ties among the rest. So that temperature is from a second Monte Carlo, on a larger sample that is shaped for the stiffness left there. It is only an estimate, and may be the temperature at which the order spreads across one of that sample's layers. In one direction its order has next to no stiffness, since its layers or chains are hardly coupled or since couplings cancel, and a lone layer or chain of such spins never quite orders. So the Monte Carlo's figure is only an estimate: the temperature at which the order spreads across the finite sample that was simulated, or across one of its layers. Whether and where the real crystal orders would depend on its anisotropy and on quantum fluctuations, which are left out. In a ferrimagnet the Curie–Weiss temperature describes only the susceptibility far above the transition, and says little about the transition itself. But the spins that order there have next to no net moment, which lies on others that would order lower, so that is no Curie temperature.", "The magnons are from linear spin-wave theory without anisotropy, and the long waves' energy doesn't go as the square of their wavevector, so no stiffness is given for them.", "With the same couplings, quantum spins that all had one S would have mean-field and Curie–Weiss temperatures (S + 1)/S times as large as these classical ones. But the model's moments differ in size, and if the real spins do too, no such factor holds.", "The remaining notes are on the crystal's structure and ground state.", "The magnetic order is undecided, since the lowest states are too close to rank with confidence."]}, "run_times": {"this_property": ["r²SCAN+U single point, 39 runs (spin-polarised): from 24 s (12 atoms, 192 k-points) to 4.8 min (24 atoms, 135 k-points) on 16 vCPUs (Intel Xeon), summing to 68 min.", "UppASD, classical Heisenberg Monte Carlo temperature scan with the model's ground state and spin waves (4 spins and 14 couplings per cell, supercells of some thousands of spins): 72 s on 16 vCPUs (AMD EPYC).", "UppASD, classical Heisenberg Monte Carlo temperature scan on a larger sample (a supercell of some tens of thousands of spins): 3.7 min on 16 vCPUs (AMD EPYC).", "Together these used 19 vCPU-hours."]}}